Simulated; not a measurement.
{"formula": "WS2", "space_group": "P6_3/mmc", "property": "a dopant's or impurity's charge states, levels and formation energy", "of": {"defect": "Ge on S's site"}, "series": ["Guests on S's site in WS2 (P6_3/mmc)", "Ge on S's site in different crystals"], "results": {"r²SCAN+rVV10": {"method": {"name": "r²SCAN+rVV10 supercell at one k-point, searched from several starting structures in PBEsol, corrected for its size, and set against HSE06's band edges, with the energies of the states that are stable or nearly so from a larger supercell of 114 atoms at four k-points", "program": "VASP 6.6.1 for the supercells and the alignment of the band edges, and our DFT code for the host's permittivities, gap in HSE06 and competing phases, with our own scripts for the search, the relaxations and the size correction", "known_error": "As it's run here, against 16 measured levels of s and p elements on a site (12 in Si or Ge), this method was 0.09 eV off on average, or 7% of the gap (34% at worst), where guessing mid-gap is 31% off. That passed our mark. It gave no value for 2 more. The tests of the method as it's run here weren't blind: the calculation, and our rules for which values count, were refined after results on those cases had been seen, though nothing was fitted to them. Formation energies were checked only for 8 interstitial 3d metals in Si, and were 0.43 eV (16%) from measured ones on average, and mostly too low.", "formation_energies": "They are VASP's, all raised by 0.03 eV, which is our DFT code's difference from it on single points at a charge of −1, each with its own elements. That is because VASP's PAW files here are lighter."}, "values": {"host_band_gap_in_HSE06_eV": 1.58, "stable_charges": [0, -1, -2], "further_charges_may_be_stable": true, "transition_levels": [{"charges": "0/-1", "above_valence_band_eV": null, "below_conduction_band_eV": null}, {"charges": "-1/-2", "above_valence_band_eV": 1.0, "below_conduction_band_eV": 0.58}], "formation_energy_with_fermi_level_at_valence_band_top_eV": {"0": null, "-1": 2.71, "-2": 3.71}, "formation_energy_with_fermi_level_in_mid_gap_eV": 1.92, "growth_for_these_energies": {"favours_the_defect": "most", "chemical_potentials_from_elements_at_0_K_eV": {"Ge": 0.0, "S": -1.37}, "in_equilibrium_with": ["elemental Ge", "elemental W"]}, "unpaired_electrons": {"-1": 1, "-2": 0}}, "bader_charges": {"method": "Bader's partition of r²SCAN+rVV10's density in our DFT code, on VASP's structures and spins, in units of e. They are usually much smaller than formal charges.", "by_the_cell's_charge": {"−1": {"guest": -0.04, "atom_that_it_replaces": -0.73, "nearest_neighbours": [{"element": "W", "count": 3, "mean_charge": 1.22, "in_the_perfect_crystal": 1.46}]}, "−2": {"guest": -0.1, "atom_that_it_replaces": -0.73, "nearest_neighbours": [{"element": "W", "count": 3, "mean_charge": 1.19, "in_the_perfect_crystal": 1.46}, {"element": "S", "count": 4, "mean_charge": -0.8, "in_the_perfect_crystal": -0.73}]}}}, "second_code": {"method": "Our DFT code repeated the stable states in r²SCAN+rVV10 as single points on VASP's structures and spins, with its own PAW files and its own energies of the elements. It then searched each for a lower electronic state, with the spin free and the atoms held. The structures, the band edges, any change in a larger supercell and any hydrogen-like estimate are taken from the first calculation, so those aren't checked.", "levels_above_valence_band": {"(−1/−2)": {"VASP_eV": 1.0, "dft_eV": 0.98, "difference_as_percent_of_the_gap": -1.1}}, "formation_energy_from_the_elements_in_mid_gap": {"VASP_eV": 3.26, "dft_eV": 3.29, "difference_as_percent": 1.0}, "search_by_charge": {"−1": "It found no state more than 0.05 eV lower.", "−2": "It found no state more than 0.05 eV lower."}}, "g0w0": {"method": "Our DFT code ran G₀W₀ from r²SCAN, without spin–orbit coupling, on the host's own cell, with a k-mesh of 5×5×2, and on the defect's closed shells, with the supercell's 54 sites and one k-point. A closed shell's quasiparticle gives the level with the atoms held, and our own code corrects that for the cell's size, taking its charge as a point. It also adds the change that treating the layers as dielectric slabs makes to r²SCAN+rVV10's level in that cell. VASP's energy of the relaxation that follows is added where an electron leaves, and subtracted where one arrives. A level that takes several electrons at once is the mean of its steps. These levels weren't converged in the cell's size or checked against measurements, and a d or f level can depend strongly on the functional from which G₀W₀ starts.", "host's_gap_eV": 1.58, "levels": {"(−1/−2)": {"r²SCAN+rVV10's_level_as_percent_of_HSE06's_gap": 63, "G₀W₀'s_level_above_its_valence_band_eV": 1.11, "as_percent_of_its_gap": 70, "steps": [{"from_charge": -2, "to_charge": -1, "G₀W₀'s_level_with_the_atoms_held_eV": 0.98, "r²SCAN+rVV10's_relaxation_energy_eV": 0.11, "change_in_a_larger_supercell_eV": 0.02}]}}}}, "HSE06": {"method": {"name": "HSE06 supercell at one k-point, with the atoms relaxed from where r²SCAN+rVV10 left them after a search in PBEsol, and corrected for its size, with r²SCAN+rVV10's changes of energy in a larger supercell of 114 atoms at four k-points", "program": "Our DFT code, after the semilocal runs in VASP 6.6.1, with our own scripts for the search, the relaxations and the size correction", "known_error": "As it's run here, against 18 measured levels of s and p elements on a site (13 in Si or Ge), this method was 0.08 eV off on average, or 9% of the gap (36% at worst), and mostly too high, where guessing mid-gap is 32% off. That passed our mark. The tests of the method as it's run here weren't blind: the calculation, and our rules for which values count, were refined after results on those cases had been seen, though nothing was fitted to them."}, "values": {"host_band_gap_eV": 1.59, "stable_charges": [0, -1, -2], "transition_levels": [{"charges": "0/-1", "above_valence_band_eV": 0.12, "below_conduction_band_eV": 1.47, "doubt": "Its hole may be widely spread, which in so small a cell makes it too deep"}, {"charges": "-1/-2", "above_valence_band_eV": 0.93, "below_conduction_band_eV": 0.66}]}}, "DD-RSH-CAM": {"method": {"name": "DD-RSH-CAM supercell at one k-point, with the atoms relaxed from where r²SCAN+rVV10 left them after a search in PBEsol, and corrected for its size, with r²SCAN+rVV10's changes of energy in a larger supercell of 114 atoms at four k-points", "program": "Our DFT code, after the semilocal runs in VASP 6.6.1, with our own scripts for the search, the relaxations and the size correction", "known_error": "As it's run here, against 16 measured levels of s and p elements on a site (13 in Si or Ge), this method was 0.10 eV off on average, or 10% of the gap (42% at worst), and mostly too high, where guessing mid-gap is 31% off. That passed our mark. It gave no value for 2 more. The tests of the method as it's run here weren't blind: the calculation, and our rules for which values count, were refined after results on those cases had been seen, though nothing was fitted to them."}, "values": {"host_band_gap_eV": 1.62, "stable_charges": [0, -1, -2], "transition_levels": [{"charges": "0/-1", "above_valence_band_eV": 0.2, "below_conduction_band_eV": 1.42, "doubt": "Its hole may be widely spread, which in so small a cell makes it too deep"}, {"charges": "-1/-2", "above_valence_band_eV": 0.94, "below_conduction_band_eV": 0.68}], "capture_of_a_carrier": {"check_of_the_relaxation_energy": {"method": "r²SCAN+rVV10 in VASP, on its own structures, corrected for each cell's size", "in_the_first_supercell_at_one_k_point_eV": 0.11, "in_114_atoms_with_four_k_points_eV": 0.14}, "charge_before": -2, "captures": "hole", "zero_phonon_line_eV": 0.94, "relaxation_energy_eV": 0.09, "mean_phonon_energy_meV": 22, "huang_rhys_factor": 4.0, "classical_barrier_to_nonradiative_capture_eV": 2.06, "emission_peak_if_radiative_eV": 0.85, "emission_width_at_300_K_eV": 0.16}}}}, "formation_energy_from_the_elements_in_mid_gap": {"about": "The guest comes from its element at 0 K, and any atom that it replaces returns to its own, so no compound limits their chemical potentials. The Fermi level is in the middle of HSE06's gap, and each method has its own lowest charge there. The elements have r²SCAN's structures and magnetic orders in each method, but for weak moments and moves worth under 0.05 eV, and any change that r²SCAN found in a larger supercell is added in each. Unless it's noted otherwise, the r²SCAN and rev-vdW-DF2 values are VASP's, shifted by our DFT code's difference from it on single points in r²SCAN. The HSE06 value comes from the same code and supercells as its levels, with no dispersion forces. The rev-vdW-DF2 value comes from single points in VASP on r²SCAN's structures and spins, at each charge within 0.5 eV of the lowest in r²SCAN. HSE06's and rev-vdW-DF2's formation energies haven't been checked against measurements.", "r²SCAN+rVV10": {"program": "VASP, shifted towards our DFT code", "charge": -1, "energy_eV": 3.29}, "HSE06": {"program": "our DFT code", "charge": -1, "energy_eV": 3.19, "by_charge_with_fermi_level_at_valence_band_top_eV": {"0": 3.86, "−1": 3.98, "−2": 4.91}}, "rev-vdW-DF2": {"program": "VASP, shifted towards our DFT code", "charge": -1, "energy_eV": 3.1}, "agreement": {"on_the_sign": "they agree", "spread_eV": 0.19, "spread_as_percent_of_the_mean_size": 6}}, "explaining_quantities": {"about": "These are for the first supercell, and the charges that came out stable, except those whose energy is only an estimate. Each functional relaxes from the last one's structure, and stops once it's predicted to gain under 8 meV more (16 in r²SCAN, after its first step), so distances may be a few hundredths of an Å off its own minimum, or still the last one's. One k-point can split bonds that should be equal, by as much as 6% for a soft centre in a narrow gap, and so a splitting of that size doesn't show a real distortion. A guest's move off its site may be false too. Orbitals are Kohn–Sham ones at the supercell's one k-point, which misses the band edges, and count from that functional's own valence-band top with no correction for the cell's charge, so they aren't transition levels. The nearest atoms needn't all be bonded.", "host_band_edges_on_r²SCAN+rVV10's_structure_with_the_mean_potentials_aligned": {"r²SCAN+rVV10": {"valence_band_top_eV": 0.0, "conduction_band_bottom_eV": 1.15}, "HSE06": {"valence_band_top_eV": -0.25, "conduction_band_bottom_eV": 1.33}}, "host_static_permittivity_in_r²SCAN_principal_values": [5.4, 13.3, 13.3], "r²SCAN+rVV10": {"moments_and_shares": "within VASP's atomic spheres", "nearest_atoms_of_the_replaced_atom_Å": {"W": [2.4, 2.41, 2.41]}, "by_charge": {"-1": {"nearest_atoms_Å": {"W": [2.53, 2.54, 2.54]}, "guest_off_its_site_Å": 0.2, "largest_move_of_a_host_atom_Å": 0.08, "the_cell's_moment_μB": 1, "moment_on_the_guest_μB": 0.27, "highest_filled_orbital": {"eV": 0.14, "percent_on_the_guest": 12}, "lowest_empty_orbital": {"eV": 0.68, "percent_on_the_guest": 27}}, "-2": {"no_atom_moved_in_this_functional": true, "nearest_atoms_Å": {"W": [2.6, 2.61, 2.62], "S": [3.17, 3.17, 3.18, 3.18, 3.18, 3.18]}, "guest_off_its_site_Å": 0.31, "largest_move_of_a_host_atom_Å": 0.04, "the_cell's_moment_μB": 0, "highest_filled_orbital": {"eV": 0.51, "percent_on_the_guest": 18}, "lowest_empty_orbital": {"eV": 1.53, "percent_on_the_guest": 0}}}}, "HSE06": {"moments_and_shares": "Hirshfeld's and Voronoi's, in our DFT code", "nearest_atoms_of_the_replaced_atom_Å": {"W": [2.39, 2.4, 2.4]}, "by_charge": {"0": {"nearest_atoms_Å": {"W": [2.49, 2.51, 2.51]}, "guest_off_its_site_Å": 0.21, "largest_move_of_a_host_atom_Å": 0.13, "the_cell's_moment_μB": 0, "highest_filled_orbital": {"eV": -0.37, "percent_on_the_guest": 17}, "lowest_empty_orbital": {"eV": 0.53, "percent_on_the_guest": 27}}, "-1": {"nearest_atoms_Å": {"W": [2.52, 2.53, 2.54]}, "guest_off_its_site_Å": 0.19, "largest_move_of_a_host_atom_Å": 0.08, "the_cell's_moment_μB": 1, "moment_on_the_guest_μB": 0.44, "highest_filled_orbital": {"eV": 0.11, "percent_on_the_guest": 14}, "lowest_empty_orbital": {"eV": 1.09, "percent_on_the_guest": 34}}, "-2": {"no_atom_moved_in_this_functional": true, "nearest_atoms_Å": {"W": [2.6, 2.61, 2.62], "S": [3.17, 3.17, 3.17, 3.18, 3.18, 3.18]}, "guest_off_its_site_Å": 0.31, "largest_move_of_a_host_atom_Å": 0.04, "the_cell's_moment_μB": 0, "highest_filled_orbital": {"eV": 0.53, "percent_on_the_guest": 25}, "lowest_empty_orbital": {"eV": 1.94, "percent_on_the_guest": 0}}}}, "DD-RSH-CAM": {"moments_and_shares": "Hirshfeld's and Voronoi's, in our DFT code", "nearest_atoms_of_the_replaced_atom_Å": {"W": [2.39, 2.4, 2.4]}, "by_charge": {"0": {"nearest_atoms_Å": {"W": [2.5, 2.52, 2.52]}, "guest_off_its_site_Å": 0.22, "largest_move_of_a_host_atom_Å": 0.13, "the_cell's_moment_μB": 0, "highest_filled_orbital": {"eV": -0.31, "percent_on_the_guest": 19}, "lowest_empty_orbital": {"eV": 0.61, "percent_on_the_guest": 26}}, "-1": {"nearest_atoms_Å": {"W": [2.53, 2.55, 2.55]}, "guest_off_its_site_Å": 0.21, "largest_move_of_a_host_atom_Å": 0.08, "the_cell's_moment_μB": 1, "moment_on_the_guest_μB": 0.41, "highest_filled_orbital": {"eV": 0.13, "percent_on_the_guest": 16}, "lowest_empty_orbital": {"eV": 1.07, "percent_on_the_guest": 34}}, "-2": {"nearest_atoms_Å": {"W": [2.6, 2.62, 2.62], "S": [3.17, 3.17, 3.17, 3.18, 3.18, 3.18]}, "guest_off_its_site_Å": 0.31, "largest_move_of_a_host_atom_Å": 0.03, "the_cell's_moment_μB": 0, "highest_filled_orbital": {"eV": 0.53, "percent_on_the_guest": 26}, "lowest_empty_orbital": {"eV": 2.01, "percent_on_the_guest": 0}}}}}, "structure": {"host": {"relaxed_in": "r²SCAN+rVV10", "relaxed_by": "our DFT code", "cell": {"a": 3.17, "c": 12.494}, "sites": [["W", "2c", "1/3", "2/3", 0.25], ["S", "4f", "1/3", "2/3", 0.6249]], "starting_structure": "a measured one from the Crystallography Open Database"}, "defect_in_r²SCAN+rVV10": {"supercell_vectors_Å": [[9.511, 0.0, 0.0], [4.756, 8.237, 0.0], [0.0, 0.0, 12.494]], "the_16_nearest_atoms_from_the_guest_by_charge_Å": {"-1": [["W", -1.6, -0.93, 1.72], ["W", 1.61, -0.94, 1.72], ["W", 0.0, 1.86, 1.73], ["S", 1.58, 2.75, 0.18], ["S", 3.17, -0.01, 0.17], ["S", -1.6, 2.75, 0.18], ["S", -3.18, -0.01, 0.17], ["S", -1.6, -2.76, 0.17], ["S", 1.58, -2.76, 0.18], ["S", 0.0, 0.0, 3.24], ["S", -1.58, -0.91, -2.9], ["S", 1.58, -0.91, -2.91], ["S", 0.0, 1.82, -2.91], ["W", 3.17, 1.83, 1.73], ["W", -3.18, 1.83, 1.73], ["W", 0.0, -3.67, 1.73]], "-2": [["W", -1.58, -0.91, 1.86], ["W", 1.59, -0.92, 1.86], ["W", 0.0, 1.84, 1.87], ["S", 3.15, 0.0, 0.3], ["S", 1.57, 2.74, 0.31], ["S", -3.16, 0.0, 0.3], ["S", -1.59, -2.74, 0.3], ["S", 1.57, -2.74, 0.31], ["S", -1.59, 2.74, 0.31], ["S", 1.58, -0.91, -2.8], ["S", -1.58, -0.91, -2.79], ["S", 0.0, 1.82, -2.8], ["S", 0.0, 0.0, 3.39], ["W", 3.17, 1.84, 1.86], ["W", 0.0, -3.66, 1.86], ["W", -3.18, 1.83, 1.86]]}}}, "notes": {"on all the methods": ["Charges from +2 to −2 were calculated, in a supercell of 54 atoms whose images lie 9.5 Å apart. There, at one mean-value k-point, away from Γ, VASP relaxed 53 defect structures with PBEsol, and then, with r²SCAN+rVV10, the best at each charge that the defect held. A relaxation stops, often at its first step in the second functional, once it is predicted to gain under 4 meV more in the first or 8 meV in the second (16 after its first step), and that gain is counted. One that runs out of steps may have up to 50 meV left. The size correction (after Kumagai and Oba) uses a static permittivity of 5.4 to 13.3 by axis. That correction takes the crystal as uniform, and served for the search's comparisons of sites, structures and spins in PBEsol and r²SCAN+rVV10, and for relaxation energies. For the formation energies and levels it was then replaced, in each functional and supercell, by a like correction for a Gaussian charge in a stack of dielectric slabs, one for each layer, with 0.8 Å of vacuum between them and the same overall permittivities. That includes a dipole across the nearest gap between layers, whose size was matched to the far atoms' potentials. None of the tests against measurements used the slabs. Of the structures in PBEsol, 32 began from random distortions, at charges of +1, 0, −1 and −2. Where PBEsol left other forms near the best there, the lowest few were relaxed in r²SCAN+rVV10 too. That stage found no clearly lower state that is counted.", "Each layer's mean position in its plane was held, since in a supercell one defect can make whole layers slide, as it couldn't in a large crystal.", "Only the nearest neighbours are listed, so longer bonds may be left out.", "Every value leaves out spin–orbit coupling, which in r²SCAN+rVV10 narrows the host's gap by 0.05 eV (4%).", "The host was relaxed with its symmetry kept. On a coarser k-mesh that both codes took, VASP's gap with the supercell's PAW files differs from our DFT code's in HSE06 by +0.033 eV (+2.1%), and in DD-RSH-CAM by +0.042 eV (+2.6%). The conduction-band bottom is set by our DFT code's gap, so depths below it from VASP's cells would change by as much against VASP's own.", "DD-RSH-CAM's share of exact exchange comes from the electronic permittivity in r²SCAN, and wasn't made self-consistent. Fitted to the screening in the random-phase approximation on r²SCAN's bands, its inverse range is 1.40 Å⁻¹.", "The search can still miss a lower structure. In 91 settled defects of a random sample, twelve further random starting structures at each charge that they held lowered the least energy at some Fermi level by over 0.1 eV in 11, in r²SCAN's first supercell. The median of those falls was 0.4 eV (17% of the gap), and the largest 1.9 eV. Counting unstable charges too, 27 of 424 states fell by over 0.1 eV. This record's values include no such further random structures.", "To scale any error here, 0.1 eV is 6.3% of this crystal's gap in HSE06. The tests and other runs of ours that the methods' notes cite mostly used earlier builds of the programs."], "on r²SCAN+rVV10": ["Aligned by the mean electrostatic potential, HSE06's valence-band top lies 0.25 eV below r²SCAN+rVV10's, and its conduction-band bottom 0.19 eV above r²SCAN+rVV10's, whose gap is 1.15 eV with the supercell's settings. Unless it is said below, a deep level stays put while those edges move, so its depth changes by that edge's shift.", "With r²SCAN+rVV10, VASP also relaxed the states that are stable or nearly so in a larger supercell, of 114 atoms whose images lie 13.8 Å apart, and corrected them likewise. That changed their energies by −0.04 eV at +1, +0.02 eV at 0, +0.01 eV at −1 and +0.03 eV at −2. In that cell they and the perfect crystal were last relaxed with four k-points in place of one, which by itself changed their energies by up to 0.01 eV, except that a state with a trapped or a widely spread carrier kept one, and takes that change from a state without it. The results include those changes, while the structures and the relaxation that follows a capture are the first cell's. Any other charge takes the change of the nearest one that was repeated. Counting from the valence-band top, the first cell alone gave (0/−1) not settled; (−1/−2) at 0.98 eV.", "The level (0/−1) isn't given: a further hole may well be held like the one before it, but this method can't show how deeply. It isn't known whether the defect can turn positive.", "At a charge of −2, it has 3 W at 2.61 Å and 4 S at 3.17 Å, where S had 3 W at 2.41 Å and 4 S at 3.17 Å, and lies 0.3 Å off the site. At a charge of −1, with one unpaired electron and 35% of the atoms' spin on one Ge, it has 3 W at 2.54 Å, where S had 3 W at 2.41 Å.", "At a charge of −2 the defect can capture a hole from the valence-band top, which frees 1.00 eV. The atoms then move, by 1.6 amu^½ Å in mass-weighted distance, and give 0.11 eV to phonons, so the emission peaks at 0.89 eV. By the forces that set off that motion, the phonons' mean energy is 23 meV, and so the Huang–Rhys factor is 5.0. That makes the band 0.12 eV wide at half its height in the cold, and 0.19 eV at 300 K. The two states' parabolas cross 1.7 eV up, which is the classical barrier to capture without light. Any error in HSE06's gap passes into these energies. Stiff modes rule the phonons' mean energy, so the Huang–Rhys factor is a lower bound. In our tests of an earlier version of this method in GaN, emission peaks were 0.15 to 0.9 eV too low, or 4 to 26% of its gap.", "These further numbers aren't settled. By r²SCAN+rVV10's own states, at +2, +1, 0, −1 and −2, (0/−1) lies 0.02 eV inside the valence band. A carrier in a wide orbital is counted from its band edge there, and moves with it from r²SCAN to HSE06. The energy of a hole in a wide orbital depends on the cell. At its one k-point, the perfect crystal's highest filled level lies 0.34 eV below the valence-band top. At a charge of −1 the search for a trapped hole found one that is bound by 0.67 eV, but only 23% of it lies on its leading atom. The distortion that traps the hole costs 0.11 eV, so that its light would peak at 0.81 eV.", "These numbers aren't settled, and are only for information. With the Fermi level at the valence-band top, the formation energy came out at 2.61 eV or less at a charge of 0. A bound isn't a run's energy, but that of the next charge with a weakly bound carrier added.", "With the Fermi level at the valence-band top, the formation energy is 3.58 eV at a charge of +2 and 2.81 eV at +1. By these runs those charges are never stable, and in a larger cell the defect may not keep them.", "The chemical potentials rest on energies at 0 K in r²SCAN+rVV10, by our DFT code, of the elements, the host and any competing phases, each relaxed within its symmetry and searched for lower magnetic states in small cells. Those phases were picked from lists of known and predicted crystals by earlier calculations and learned potentials' estimates, so one may have been missed. Unmeasured cells that seem to be only the host with a little of the guest weren't counted."], "on HSE06": ["Our DFT code then relaxed the perfect cell and six of the defect's structures in HSE06, on the same lattice but without dispersion forces. The perfect cell's atoms moved by up to 0.01 Å, which gained 0.04 eV, and the defect's structures were given the same moves beforehand. The valence-band top and the gap of 1.59 eV are HSE06's by our DFT code for the crystal's own cell, whose atoms were relaxed likewise, but on a k-mesh and with its symmetry kept. That widened the gap by 0.01 eV.", "A carrier that is widely spread in r²SCAN isn't shown to be localised in the hybrid. In so small a cell such a hole's exchange with itself and the size correction tend to make its level too deep, and it may really be shallow.", "At each structure's end our DFT code searched for a lower electronic state, with the net spin free. The atoms were held in that search, so it can miss a state that is lower only once they have moved. For the states that count it found none more than 0.03 eV lower.", "With r²SCAN+rVV10, VASP also relaxed the states that are stable or nearly so in a larger supercell, of 114 atoms whose images lie 13.8 Å apart, and corrected them likewise. That changed their energies by −0.04 eV at +1, +0.02 eV at 0, +0.01 eV at −1 and +0.03 eV at −2. In that cell they and the perfect crystal were last relaxed with four k-points in place of one, which by itself changed their energies by up to 0.01 eV, except that a state with a trapped or a widely spread carrier kept one, and takes that change from a state without it. HSE06 wasn't run in that cell, and its energies at those charges are given the same changes. Any other charge takes the change of the nearest one that was repeated.", "As the Fermi level rises through the gap, the defect's charge goes from 0 to −1, then −2. (0/−1) lies 0.12 eV above the valence-band top and 1.47 eV below the conduction-band bottom. (−1/−2) lies 0.93 eV above the valence-band top and 0.66 eV below the conduction-band bottom. No positive state was found to be stable in the gap (though the crossing (+1/0) lies only 0.25 eV inside the valence band).", "Counting from the valence-band top, the study from r²SCAN+rVV10's energies, in HSE06's gap of 1.58 eV on r²SCAN's structure, has (0/−1) not settled; (−1/−2) at 1.00 eV.", "At a charge of −2, it has 3 W at 2.61 Å and 1 S at 3.17 Å, where S had 3 W at 2.40 Å and 1 S at 3.17 Å, and lies 0.3 Å off the site. At a charge of −1, with one unpaired electron and 44% of the atoms' spin on one Ge, it has 3 W at 2.53 Å, where S had 3 W at 2.40 Å. At a charge of 0, it has 3 W at 2.50 Å, where S had 3 W at 2.40 Å.", "The defect's own relaxation in HSE06 gained 0.00 eV at +2, 0.00 eV at +1, 0.02 eV at 0, 0.01 eV at −1 and 0.00 eV at −2.", "At a charge of −2 the defect can capture a hole from the valence-band top, which frees 0.93 eV. The atoms then move, by 1.7 amu^½ Å in mass-weighted distance, and give 0.12 eV to phonons, so the emission peaks at 0.81 eV. By the forces that set off that motion, the phonons' mean energy is 23 meV, and so the Huang–Rhys factor is 5.3. That makes the band 0.13 eV wide at half its height in the cold, and 0.19 eV at 300 K. The two states' parabolas cross 1.3 eV up, which is the classical barrier to capture without light. Any error in HSE06's gap passes into these energies. Stiff modes rule the phonons' mean energy, so the Huang–Rhys factor is a lower bound. This hybrid's light, as it's calculated here, wasn't checked against measurement."], "on DD-RSH-CAM": ["Our DFT code then relaxed the perfect cell and six of the defect's structures in DD-RSH-CAM, on the same lattice but without dispersion forces. The perfect cell's atoms moved by up to 0.01 Å, which gained 0.03 eV, and the defect's structures were given the same moves beforehand. The valence-band top and the gap of 1.62 eV are DD-RSH-CAM's by our DFT code for the crystal's own cell, whose atoms were relaxed likewise, but on a k-mesh and with its symmetry kept. That widened the gap by 0.01 eV. DD-RSH-CAM's share of exact exchange falls from 100% at short range to 9% at long range, which is the inverse of the crystal's electronic permittivity, and is half way between at 0.3 Å. Where a band edge is made of d levels whose shell isn't full, DD-RSH-CAM's gap can be far too wide: by 1 to 3 eV in the monoxides from MnO to NiO (Liu et al., 2020, J. Phys.: Condens. Matter 32, 015502). In our tests it is 0.7 eV too wide in TiO₂, whose shell is empty, and in LiCoO₂, whose cobalt has no moment, it is 6.5 eV where HSE06 gives 4.2.", "A carrier that is widely spread in r²SCAN isn't shown to be localised in the hybrid. In so small a cell such a hole's exchange with itself and the size correction tend to make its level too deep, and it may really be shallow.", "At each structure's end our DFT code searched for a lower electronic state, with the net spin free. The atoms were held in that search, so it can miss a state that is lower only once they have moved. For the states that count it found none more than 0.03 eV lower.", "With r²SCAN+rVV10, VASP also relaxed the states that are stable or nearly so in a larger supercell, of 114 atoms whose images lie 13.8 Å apart, and corrected them likewise. That changed their energies by −0.04 eV at +1, +0.02 eV at 0, +0.01 eV at −1 and +0.03 eV at −2. In that cell they and the perfect crystal were last relaxed with four k-points in place of one, which by itself changed their energies by up to 0.01 eV, except that a state with a trapped or a widely spread carrier kept one, and takes that change from a state without it. DD-RSH-CAM wasn't run in that cell, and its energies at those charges are given the same changes. Any other charge takes the change of the nearest one that was repeated.", "As the Fermi level rises through the gap, the defect's charge goes from 0 to −1, then −2. (0/−1) lies 0.20 eV above the valence-band top and 1.42 eV below the conduction-band bottom. (−1/−2) lies 0.94 eV above the valence-band top and 0.68 eV below the conduction-band bottom. No positive state was found to be stable in the gap (though the crossing (+1/0) lies only 0.15 eV inside the valence band).", "Counting from the valence-band top, the study from r²SCAN+rVV10's energies, in HSE06's gap of 1.6 eV, has (0/−1) not settled; (−1/−2) at 1.00 eV. That puts (−1/−2) 0.58 eV below HSE06's conduction-band bottom.", "At a charge of −2, it has 3 W at 2.61 Å and 3 S at 3.17 Å, where S had 3 W at 2.40 Å and 3 S at 3.17 Å, and lies 0.3 Å off the site. At a charge of −1, with one unpaired electron and 41% of the atoms' spin on one Ge, it has 3 W at 2.54 Å, where S had 3 W at 2.40 Å. At a charge of 0, it has 3 W at 2.51 Å, where S had 3 W at 2.40 Å.", "The defect's own relaxation in DD-RSH-CAM gained 0.01 eV at +2, 0.00 eV at +1, 0.01 eV at 0, 0.01 eV at −1 and 0.00 eV at −2.", "At a charge of −2 the defect can capture a hole from the valence-band top, which frees 0.94 eV. The atoms then move, by 1.6 amu^½ Å in mass-weighted distance, and give 0.09 eV to phonons, so the emission peaks at 0.85 eV. By the forces that set off that motion, the phonons' mean energy is 22 meV, and so the Huang–Rhys factor is 4.0. That makes the band 0.10 eV wide at half its height in the cold, and 0.16 eV at 300 K. The two states' parabolas cross 2.1 eV up, which is the classical barrier to capture without light. Any error in DD-RSH-CAM's gap passes into these energies. Stiff modes rule the phonons' mean energy, so the Huang–Rhys factor is a lower bound. This hybrid's light, as it's calculated here, wasn't checked against measurement."]}, "run_times": ["HSE06 single point, with a search for lower states, in our DFT code (54 atoms): 169 s on 8 vCPUs (AMD EPYC).", "HSE06 relaxation, with a search for lower states, in our DFT code (54 atoms): 97 s on 8 vCPUs (AMD EPYC).", "HSE06 band edges of the host in our DFT code (6 atoms): 5 s on 16 vCPUs (AMD EPYC).", "HSE06 relaxation of the host's own cell in our DFT code (6 atoms): 15 s on 8 vCPUs (AMD EPYC).", "HSE06 band edges of the host in our DFT code (6 atoms): 19 s on 8 vCPUs (AMD EPYC).", "HSE06 relaxation, with a search for lower states, in our DFT code, 5 runs (54 atoms): 17 to 34 s each on one H200.", "HSE06 relaxation, with a search for lower states, in our DFT code (54 atoms): 18 s on one H100.", "DD-RSH-CAM single point, with a search for lower states, in our DFT code (54 atoms): 373 s on 8 vCPUs (AMD EPYC).", "DD-RSH-CAM relaxation, with a search for lower states, in our DFT code (54 atoms): 121 s on 8 vCPUs (AMD EPYC).", "DD-RSH-CAM band edges of the host in our DFT code (6 atoms): 8 s on 16 vCPUs (AMD EPYC).", "DD-RSH-CAM relaxation of the host's own cell in our DFT code (6 atoms): 13 s on 8 vCPUs (AMD EPYC).", "DD-RSH-CAM band edges of the host in our DFT code (6 atoms): 12 s on 8 vCPUs (AMD EPYC).", "DD-RSH-CAM relaxation, with a search for lower states, in our DFT code, 5 runs (54 atoms): 22 to 53 s each on one H200.", "DD-RSH-CAM relaxation, with a search for lower states, in our DFT code (54 atoms): 24 s on one H100.", "HSE06 single point, with a search for lower states, in our DFT code (54 atoms): 13 s on one H200.", "DD-RSH-CAM single point, with a search for lower states, in our DFT code (54 atoms): 21 s on one H200.", "HSE06 single point of a reference in our DFT code, 2 runs (2 to 32 atoms): 20 to 120 s each on 8 vCPUs (AMD EPYC, Intel Xeon).", "r²SCAN+rVV10 single point, with a search for lower states, in our DFT code, 3 runs (54 atoms): 29 to 124 s each on 8 vCPUs (AMD EPYC, Intel Xeon).", "r²SCAN+rVV10 single point of a reference in our DFT code, 2 runs (2 to 32 atoms): 5 to 8 s each on 8 vCPUs (Intel Xeon).", "G₀W₀ of the host in our DFT code (6 atoms): 31 s on 16 vCPUs (Intel Xeon).", "G₀W₀ of a doped supercell in our DFT code (54 atoms): 47 s on 16 vCPUs (AMD EPYC)."]}